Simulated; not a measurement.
{"formula": "Rb2PdF6", "space_group": "P6_3mc", "property": "orbital make-up of the electronic states", "method": {"name": "r²SCAN, with Löwdin's projections of the states", "program": "our DFT code", "known_error": "In our tests on 61 crystals, our DFT code and VASP agreed within 0.05 eV on a centre and 1 point on a share nine times in ten, but another choice of orbitals often changes a share by 10 to 60% of itself, and typically moves a centre by 0.1 eV, or by 0.3 for an early metal's d and 0.7 for a metal's p."}, "notes": ["Our DFT code projects the states on free atoms' orbitals, made orthogonal by Löwdin's method, and our own script averages over energy, so counts and shares are approximate.", "A shell's centre is the mean energy of the middle 80% of its filled states, over all its element's atoms, and its marks are the means around their 10% and 90% points. Its count includes its share of the bonds, so a formally empty shell has one too.", "What a shell has below the lowest energy that is counted, as in the 2s bands of N, O and F, is left out, so its count can be short.", "Energies are from the valence-band top, and states are counted down to −12 eV, or −17 for Rb 4p. A shell may have gaps between its marks, so its centre is a mean and needn't be a level. Weight in a distant band can pull a mark far out, and the centre too.", "The shares of the highest filled and the lowest empty state are means over any states that are degenerate with them. Those within 0.3 eV can differ, since a flatter band nearby can outweigh that state.", "The rest of the states lies in shells that aren't named, such as most elements' outer s, or in no orbital, as between the atoms. Most metals' empty p shells aren't projected on, so their neighbours' counts and shares take in part of that weight.", "These states are calculated without spin–orbit coupling, which would split Rb 4p.", "The remaining notes are on the crystal's structure and ground state.", "In our tests on compounds of Rh, Ir, Pd, Pt or Au with oxygen or a halogen, the gap in r²SCAN was typically 30 to 50% narrower than HSE06's, which may itself be too wide."], "values": {"filled_shells": {"Rb 4p": {"electrons_per_atom": 6.0, "centre_eV": -7.32, "lower_mark_eV": -7.5, "upper_mark_eV": -6.8}, "Pd 4d": {"electrons_per_atom": 7.6, "centre_eV": -3.13, "lower_mark_eV": -5.3, "upper_mark_eV": 0.0}, "F 2p": {"electrons_per_atom": 5.6, "centre_eV": -2.28, "lower_mark_eV": -4.6, "upper_mark_eV": -0.7}}, "shares_within_0.3_eV_of_the_valence_band_top_percent": {"F 2p": 53, "Pd 4d": 44, "the rest": 3}, "shares_within_0.3_eV_of_the_conduction_band_bottom_percent": {"Pd 4d": 50, "F 2p": 46, "the rest": 5}, "shares_of_the_highest_filled_state_percent": {"F 2p": 55, "Pd 4d": 43, "the rest": 2}, "shares_of_the_lowest_empty_state_percent": {"Pd 4d": 51, "F 2p": 44, "the rest": 5}}, "structure": {"cell": {"a": 5.972, "c": 9.681}, "sites": [["Rb", "2a", 0, 0, 0], ["Rb", "2b", "1/3", "2/3", 0.2291], ["Pd", "2b", "1/3", "2/3", 0.8476], ["F", "6c", 0.178, 0.822, 0.7385], ["F", "6c", 0.484, 0.516, 0.9626]], "relaxed_in": "r²SCAN", "starting_structure": "a calculated one from the Materials Cloud three-dimensional crystals database, as copied in the data set Massive Atomic Diversity"}, "ground_state": {"method": "r²SCAN", "program": "our DFT code", "energy_above_hull_meV_per_atom": 0, "magnetic_order": "none"}, "notes_on_the_results": {"notes": ["The highest energy at which Rb 4p holds most of the states is −7.09 eV, and the next band begins 1.70 eV above that."]}, "run_times": {"this_property": ["Our DFT code, r²SCAN single point with density of states (18 atoms, 75 k-points, 726-point k-mesh for the density of states): 28 s on 16 vCPUs (AMD EPYC)."]}}